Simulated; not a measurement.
{"formula": "BaIn2F8", "space_group": "C2/m", "property": "dielectric response", "method": {"name": "r²SCAN perturbation theory, at 0 K", "program": "dft", "known_error": "In our tests against measurements, in r²SCAN, electronic permittivities of main-group and closed-shell compounds were typically 4% too high (65 crystals), and static ones under 20 were 4% off (85, mostly measured at room temperature)."}, "notes": ["The indices and the reflectance, at normal incidence, hold well below the gap and above the vibrations, and the polarisability is by Clausius and Mossotti's relation. A single permittivity is a mean over directions, and the single index and the reflectance follow from the mean electronic permittivity. The principal indices are listed lowest first, and the birefringence is their spread.", "Tensors have x along a and y in the plane of a and b, and a Born tensor is that of the atom at its site's listed position, with a row for each direction of the field. An element's sites are numbered in the structure's order.", "The listed frequencies are harmonic, at Γ and transverse, with each degenerate set given once. Stability away from Γ wasn't calculated.", "The remaining notes are on the crystal's structure and ground state.", "The gap of a halide in r²SCAN is typically 25 to 35% too narrow, by our tests."], "values": {"static_permittivity": 9.14, "electronic_permittivity": 2.6, "ionic_permittivity": 6.54, "refractive_index": 1.61, "principal_refractive_indices": [1.597, 1.615, 1.622], "birefringence": 0.025, "reflectance_below_the_gap": 0.055, "electronic_polarisability_Å3_per_formula_unit": 11.8, "static_permittivity_tensor": [[9.66, 0, 0.44], [0, 8.81, 0], [0.44, 0, 8.94]], "electronic_permittivity_tensor": [[2.6, 0, -0.02], [0, 2.63, 0], [-0.02, 0, 2.56]], "born_charges_e": [{"site": "Ba", "mean": 2.72, "tensor": [[2.64, 0, 0.04], [0, 2.8, 0], [0.1, 0, 2.73]]}, {"site": "In", "mean": 3.46, "tensor": [[3.52, 0, -0.06], [0, 3.55, 0], [-0.11, 0, 3.32]]}, {"site": "F1", "mean": -1.22, "tensor": [[-0.77, 0, 0.12], [0, -1.15, 0], [0.17, 0, -1.74]]}, {"site": "F2", "mean": -1.17, "tensor": [[-1.1, 0, -0.23], [0, -1.44, 0], [-0.22, 0, -0.98]]}, {"site": "F3", "mean": -1.22, "tensor": [[-1.49, 0.02, 0.07], [0.04, -1.18, 0.03], [0.05, 0.04, -0.99]]}], "infrared_active_frequencies_cm-1": [95, 121, 140, 148, 182, 204, 233, 242, 262, 272, 278, 360, 363, 413, 470], "permittivity_that_each_adds": [0.55, 0.58, 0.53, 0.92, 0.52, 0.02, 0.58, 1.23, 0.29, 0.24, 0.68, 0.2, 0.02, 0.16, 0.01], "other_optical_frequencies_cm-1": [103, 108, 178, 185, 200, 214, 256, 264, 328, 331, 373, 386, 423, 426, 453], "highest_polar_longitudinal_frequency_cm-1": 487}, "structure": {"cell": {"a": 6.734, "b": 10.263, "c": 4.159, "beta": 98.75}, "sites": [["Ba", "2a", 0, 0, 0], ["In", "4h", 0, 0.3256, 0.5], ["F", "4g", 0, 0.2648, 0], ["F", "4i", 0.3978, 0, 0.2272], ["F", "8j", 0.1882, 0.1415, 0.5608]], "relaxed_in": "r²SCAN", "starting_structure": "a calculated one, made by putting other elements into a structure from the Materials Project or the Crystallography Open Database and relaxing it with the learned potential PET-OMat"}, "ground_state": {"method": "r²SCAN", "program": "dft", "energy_above_hull_meV_per_atom": 0, "magnetic_order": "none"}, "notes_on_the_results": {"notes": ["Of the 6.54 that the ions add to the mean permittivity, 1.23 comes from the vibration at 242 cm⁻¹ (kinetic energy 65% F and 35% In), 0.92 from that at 148 cm⁻¹ (78% F and 20% In) and 0.68 from that at 278 cm⁻¹ (80% F and 20% In). The lowest vibration that adds 0.1 or more is at 95 cm⁻¹ (72% Ba and 19% In), and adds 0.55. The polar vibrations' mean frequency, weighted by what each adds and taken over inverse squares, is 166 cm⁻¹.", "The lowest optical vibration's kinetic energy is 72% Ba and 19% In, and the highest one's 99% F.", "The structure's symmetry forbids piezoelectricity."]}, "run_times": {"this_property": ["r²SCAN DFPT Γ-point phonons, permittivity and Born charges with their ground state (11 atoms, 72 k-points, further k-points of its own for the field's response): 2.2 min on 4 vCPUs (AMD EPYC 7R13)."]}}